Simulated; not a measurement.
{"film": "amorphous Ga–Zn oxide (Ga:Zn = 1:5)", "defect": "one added H", "method": "Plane-wave PAW DFT in VASP 6.6.1, with the potentials In_d, Ga_d_GW, Zn, O and H, at 450 eV, in a periodic amorphous cell of about 72 metal atoms, made self-consistent at the one k-point (¼, ¼, ¼). Each run begins with a rough one in PBEsol, which in a charged cell gives a BRMIX warning, as it starts from neutral atoms. Every run is a single point at a structure that r²SCAN relaxed in our DFT code, in a cell that a learned potential had quenched. A defect's structure is a minimum from a search about one site. It needn't be the lowest there, nor its charge the stable one. The cell has one defect for about 100 O, and a uniform background cancels any charge. Its O are matched to the perfect film's by the least movement, which also names any vacant site, and a distance from the defect is from the nearest of that site and its H. r²SCAN and LAK are meta-GGAs, and HSE06 is a screened hybrid. A quadrupole coupling, as NMR sees it, is C_Q = eQV_zz/h, where V_zz is the largest principal value in size of the electric field gradient at the nucleus, with the atoms at rest and no spin. η is that tensor's asymmetry, from 0 to 1, and near 1 the sign of C_Q means little. Q is 2.85783 for ²H, −25.58 for ¹⁷O, 772 for ¹¹⁵In, 107 for ⁷¹Ga and 122 for ⁶⁷Zn, in mb (Pyykkö, Mol. Phys. 116, 1328, 2018), the last good to 8%. The cores are frozen, so their polarisation is left out. The atoms described are any H, any hydroxyl's O, the nearest metal to any H on metal and, where electrons are trapped, the nearby metal or pair of metals whose spheres gain most s electrons in r²SCAN. Beside an H, those must also match the metals that hold the electrons in our DFT code. If that leaves no O or no metal, the most changed one is added, which is that within 4 Å whose 1s level the defect moves most, up or down. In, Ga and Zn count as bonded to O within 2.65, 2.35 and 2.5 Å, and to H within 2.45, 2.2 and 2.25, and H to O within 1.3.", "film's_making": "The film is modelled by 7 cubic, periodic and stoichiometric cells of 150 atoms, with no surface and no hydrogen of their own. A learned potential cooled each from a melt, at 30 K/ps from 1,900 to 700 K, at no pressure. Most compositions were cooled more slowly, but those like this one then tend to crystallise. 1 more of this film's cells was dropped for beginning to crystallise. r²SCAN relaxed the cells to zero pressure, though a cube keeps a shear stress of about 1 GPa, and aged them: it put a vacancy (neutral, and +2) or a proton at each O, or a hydride beside each metal atom, relaxed, undid that and relaxed again, and kept any form that was over 0.04 eV lower with no O–O or metal–metal bond. A wider search can still find lower ones. A sputtered or ALD film isn't made so, and its structure may differ.", "known_errors": "Against PySCF's r²SCAN with all electrons in 11 small molecules, the gradients at In, Ga and Zn were on average 10 to 12% too small with the usual potentials, and 2 to 4% with semicore ones, which free the next s and p shells. With either they were about 4% too small at O, and 3% too large at H. In four cells of amorphous InGaZnO₄, semicore potentials raised In's by 10%, Ga's by 9% and Zn's by 4%. No value here is corrected for that. In five defects' cells with the usual potentials, a cutoff of 600 eV or four k-points moved an element's in r²SCAN by under 1% on average. No larger cell was tried, and no second code has repeated a film.", "lab_check": "Against seven measured couplings of Zn, Ga and O in crystalline oxides and hydroxides, r²SCAN's median miss was 20%, which misses our bar of 15%, LAK's 20% and HSE06's 18%. r²SCAN's were 20 to 26% too small at three Ga, 43% at the one Zn, and up to 17% too large at three O. With semicore potentials, which we tried afterwards, its median miss was 18%. We found none at In or H, or in a film.", "series": "Quadrupole couplings: added H atoms in amorphous Ga–Zn oxide (Ga:Zn = 1:5)", "cell": {"name": "cell 2, site 108", "atoms_with_no_defect": "Ga12 Zn60 O78", "side_Å": 12.43, "film's_density_g/cm³": 5.27}, "charge": "+1", "hydrogen_is": "a hydroxyl", "atoms_within_4_Å_of_the_defect_or_described_below,_by_their_numbers_in_this_cell,_xyz_in_Å": "H 150: 0.00 0.00 0.00; O 100: -0.83 -0.39 -0.31; Zn 63: -1.01 -1.99 0.85; Zn 28: -2.42 0.96 -0.12; Zn 48: -0.77 -0.95 -2.33; O 108: 2.57 -0.67 0.06; O 88: -1.23 2.55 0.40; O 77: 1.17 -1.50 -2.28; Zn 43: 2.30 0.17 -1.87; O 109: 0.79 -2.70 0.96; Ga 11: 0.36 2.61 1.45; O 94: 0.26 1.36 2.73; Zn 16: 1.84 -2.42 -0.69; Zn 20: 2.17 -1.76 2.02; O 128: 1.78 2.94 0.35; O 123: -1.76 -1.69 2.58; O 83: -2.87 0.76 -1.98; O 73: -0.55 0.43 -3.70; Zn 37: -1.34 3.28 -1.31; O 149: 2.32 2.07 -2.29; O 122: -3.66 0.76 1.30; O 80: -2.29 -2.09 -2.52", "nuclei": [{"nucleus": "²H of atom 150", "is": "a hydroxyl's H", "neighbours_(and_how_many_O_each_metal_has)": "nearest O at 0.968 and 2.65 Å; its O has Zn at 1.99 Å (4 O), Zn at 2.09 Å (4 O), Zn at 2.10 Å (4 O)", "C_Q_MHz": {"r²SCAN": 0.298, "LAK": 0.298, "HSE06": 0.299}, "η": {"r²SCAN": 0.01, "LAK": 0.01, "HSE06": 0.01}}, {"nucleus": "¹⁷O of atom 100", "is": "a hydroxyl's O", "neighbours_(and_how_many_O_each_metal_has)": "Zn at 1.99 Å (4 O), Zn at 2.09 Å (4 O), Zn at 2.10 Å (4 O); H at 0.968 Å", "from_the_defect_Å": 0.97, "in_the_perfect_film": "Zn at 1.87 Å (4 O), Zn at 1.91 Å (4 O), Zn at 1.93 Å (4 O)", "moved_from_there_Å": 0.09, "in_the_perfect_film_in_r²SCAN": {"C_Q_MHz": 3.07, "η": 0.17}, "C_Q_MHz": {"r²SCAN": -6.68, "LAK": -6.97, "HSE06": -6.72}, "η": {"r²SCAN": 0.13, "LAK": 0.12, "HSE06": 0.13}}, {"nucleus": "⁶⁷Zn of atom 48", "is": "the most changed metal within 4 Å", "neighbours": "O at 1.90, 1.96, 2.01 and 2.10 Å; nearest metal Ga at 2.95 Å", "from_the_defect_Å": 2.63, "in_the_perfect_film": "O at 1.93, 1.96, 1.98 and 2.05 Å; nearest metal Ga at 2.96 Å", "moved_from_there_Å": 0.12, "in_the_perfect_film_in_r²SCAN": {"C_Q_MHz": 20.1, "η": 0.33}, "C_Q_MHz": {"r²SCAN": 21.6, "LAK": 21.9, "HSE06": 22.1}, "η": {"r²SCAN": 0.85, "LAK": 0.84, "HSE06": 0.88}}], "other_atoms_within_4_Å": {"columns": "the atom (and its neighbours), its distance from the defect in Å, C_Q in MHz in the perfect film in r²SCAN, the same here in r²SCAN, LAK and HSE06, and η here in r²SCAN", "rows": ["Zn 63 (4 O) 2.39 22.6 -12.0 -12.0 -12.4 0.23", "Zn 28 (4 O) 2.60 -23.4 -23.9 -24.2 -24.9 0.89", "O 108 (Zn4) 2.65 3.50 3.12 2.84 3.27 0.31", "O 88 (GaZn3) 2.86 -3.87 -3.78 -3.60 -3.93 0.50", "O 77 (GaZn3) 2.97 -2.34 -1.94 -1.82 -2.06 0.44", "Zn 43 (4 O) 2.97 -19.5 19.0 19.3 19.6 0.90", "O 109 (Zn4) 2.97 -1.63 -1.68 -1.57 -1.72 0.70", "Ga 11 (4 O) 3.00 -22.6 -22.4 -22.5 -23.4 0.28", "O 94 (GaZn2) 3.06 -4.58 -4.46 -4.19 -4.65 0.70", "Zn 16 (4 O) 3.12 22.2 21.7 22.3 22.1 0.47", "Zn 20 (4 O) 3.44 20.4 25.5 26.0 25.9 0.04", "O 128 (Ga2Zn) 3.46 5.32 5.20 4.87 5.39 0.78", "O 123 (Zn4) 3.55 3.09 3.45 3.13 3.62 0.75", "O 83 (GaZn2) 3.56 4.93 5.10 4.76 5.25 0.67", "O 73 (GaZn2) 3.77 4.10 4.02 3.69 4.23 0.45", "Zn 37 (3 O) 3.78 49.5 46.7 47.3 47.5 0.65", "O 149 (GaZn2) 3.86 4.92 4.98 4.66 5.15 0.61", "O 122 (Zn4) 3.96 -1.32 -1.47 -1.45 -1.49 0.76", "O 80 (GaZn2) 4.00 3.46 3.73 3.45 3.90 0.89"]}, "run_times": ["r²SCAN ground state, with core levels and field gradients, in VASP, 2 runs (150 to 151 atoms): 541 to 637 s each on 16 vCPUs (AMD EPYC).", "LAK ground state, with core levels and field gradients, in VASP (151 atoms): 454 s on 16 vCPUs (AMD EPYC).", "HSE06 ground state, with core levels and field gradients, in VASP (151 atoms): 2,251 s on 16 vCPUs (Intel Xeon)."]}